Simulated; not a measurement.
{"series": "on β-Si₃N₄(0001) with 6.0 NH₂ and 6.0 NH per nm²: first BCl₃ binds at N–H and loses Cl as HCl; then NH₃ replaces the grafted group's Cl with NH₂, releasing HCl (twice); and in this step TiL₄ binds at the grafted group's N–H and loses L as HL", "what_changes": "the ligand L", "about": "These values are gathered from the members' own records, and the series may have further members that aren't given here. A pair of members is compared in the methods that have both. The methods disagree on it if two put it in opposite orders, each by more than any stated margin, and it's otherwise too close to tell if one is within that margin. Signs are counted likewise. A percentage is null where the mean size is within the margin. Agreement between methods doesn't show that they're right.", "quantities": [{"quantity": "the barrier from the lowest earlier minimum on the surface to the saddle, in eV", "methods_and_checks": ["Plane-wave PAW DFT on slabs in VASP 6.6.1, with no zero-point terms. A learned potential proposed the structures, r²SCAN+rVV10 converged them, and any other method is a single point on those. This sort of step missed our check against measurements. Against 4 measured apparent activation energies, of silanes with silica's OH and of water with Al–CH₃, with zero-point terms added, r²SCAN+rVV10 was off by 0.27 eV on average (31% of their mean size), and too low in 2. On the same structures the error was 0.26 eV (30%) in HSE06-D3(BJ), 0.28 eV (33%) in rev-vdW-DF2, 0.48 eV (56%) in RPBE. Of 5 differences over 0.3 eV between those cases, r²SCAN+rVV10 had the right sign in 3, and was off by 0.45 eV (55%) on average. One reference was measured in supercritical CO₂, and one is our slope through two measured rates. No barrier of a metal precursor, or on a nitride, was checked. As a rough test of energies, one molecule's ligand exchanges in r²SCAN+rVV10 released this share of a whole cycle's measured heat, which includes the film's condensation: 72% for Al₂O₃. These checks, and any counts of repeated searches, are from calculations in our DFT code, another code. On our DFT code's structures for 81 cases, VASP's barriers and energies differed from that code's by a mean 0.016 eV in r²SCAN+rVV10 (1.4% of their mean size), by 0.009 eV or less in HSE06-D3(BJ) and RPBE (under 1%), and by 0.031 eV in rev-vdW-DF2 (3%). In the 38 quickest of 64 cases that were repeated whole, r²SCAN+rVV10's values differed by a median 0.013 eV (1%). But three of those searches ended with another path or site, and had values up to fourfold, or 1.5 eV, apart. RPBE has no dispersion term, so can put a state that dispersion binds, as it does a large adsorbed molecule, far too high. The methods' agreement is therefore also counted without it."], "members": [{"member": "Cl", "note": "Its own record lists a doubt.", "r²SCAN+rVV10": 1.28, "HSE06-D3(BJ)": 1.33, "rev-vdW-DF2": 1.14, "RPBE": 0.7}, {"member": "NMe₂", "r²SCAN+rVV10": 0.6, "HSE06-D3(BJ)": 0.68, "rev-vdW-DF2": 0.62, "RPBE": 1.16}], "agreement": {"margin": 0.03, "all methods but RPBE": {"on_each_member's_sign": {"agree": 2, "disagree": 0}, "on_each_pair's_order": {"agree": 1, "disagree": 0}}, "all methods": {"on_each_member's_sign": {"agree": 2, "disagree": 0}, "on_each_pair's_order": {"agree": 0, "disagree": 1}}, "HSE06-D3(BJ) against r²SCAN+rVV10": {"on_each_member's_sign": {"agree": 2, "disagree": 0}, "on_each_pair's_order": {"agree": 1, "disagree": 0}, "mean_difference": 0.065, "mean_absolute_difference_as_percent_of_the_mean_size": 6.9, "mean_absolute_difference_in_changes_between_members_as_percent_of_their_mean_size": 4.4}, "rev-vdW-DF2 against r²SCAN+rVV10": {"on_each_member's_sign": {"agree": 2, "disagree": 0}, "on_each_pair's_order": {"agree": 1, "disagree": 0}, "mean_difference": -0.06, "mean_absolute_difference_as_percent_of_the_mean_size": 8.5, "mean_absolute_difference_in_changes_between_members_as_percent_of_their_mean_size": 23.5}, "RPBE against r²SCAN+rVV10": {"on_each_member's_sign": {"agree": 2, "disagree": 0}, "on_each_pair's_order": {"agree": 0, "disagree": 1}, "mean_difference": -0.01, "mean_absolute_difference_as_percent_of_the_mean_size": 60.6, "mean_absolute_difference_in_changes_between_members_as_percent_of_their_mean_size": 167.6}}}, {"quantity": "the largest rise on the whole way from the reactants to the products, any desorption included, in eV", "methods_and_checks": ["Plane-wave PAW DFT on slabs in VASP 6.6.1, with no zero-point terms. A learned potential proposed the structures, r²SCAN+rVV10 converged them, and any other method is a single point on those. This sort of step missed our check against measurements. Against 4 measured apparent activation energies, of silanes with silica's OH and of water with Al–CH₃, with zero-point terms added, r²SCAN+rVV10 was off by 0.27 eV on average (31% of their mean size), and too low in 2. On the same structures the error was 0.26 eV (30%) in HSE06-D3(BJ), 0.28 eV (33%) in rev-vdW-DF2, 0.48 eV (56%) in RPBE. Of 5 differences over 0.3 eV between those cases, r²SCAN+rVV10 had the right sign in 3, and was off by 0.45 eV (55%) on average. One reference was measured in supercritical CO₂, and one is our slope through two measured rates. No barrier of a metal precursor, or on a nitride, was checked. As a rough test of energies, one molecule's ligand exchanges in r²SCAN+rVV10 released this share of a whole cycle's measured heat, which includes the film's condensation: 72% for Al₂O₃. These checks, and any counts of repeated searches, are from calculations in our DFT code, another code. On our DFT code's structures for 81 cases, VASP's barriers and energies differed from that code's by a mean 0.016 eV in r²SCAN+rVV10 (1.4% of their mean size), by 0.009 eV or less in HSE06-D3(BJ) and RPBE (under 1%), and by 0.031 eV in rev-vdW-DF2 (3%). In the 38 quickest of 64 cases that were repeated whole, r²SCAN+rVV10's values differed by a median 0.013 eV (1%). But three of those searches ended with another path or site, and had values up to fourfold, or 1.5 eV, apart. RPBE has no dispersion term, so can put a state that dispersion binds, as it does a large adsorbed molecule, far too high. The methods' agreement is therefore also counted without it."], "members": [{"member": "Cl", "note": "Its own record lists a doubt.", "r²SCAN+rVV10": 1.99, "HSE06-D3(BJ)": 1.96, "rev-vdW-DF2": 1.76, "RPBE": 0.91}, {"member": "NMe₂", "r²SCAN+rVV10": 0.6, "HSE06-D3(BJ)": 0.68, "rev-vdW-DF2": 0.62, "RPBE": 1.59}], "agreement": {"margin": 0.03, "all methods but RPBE": {"on_each_member's_sign": {"agree": 2, "disagree": 0}, "on_each_pair's_order": {"agree": 1, "disagree": 0}}, "all methods": {"on_each_member's_sign": {"agree": 2, "disagree": 0}, "on_each_pair's_order": {"agree": 0, "disagree": 1}}, "HSE06-D3(BJ) against r²SCAN+rVV10": {"on_each_member's_sign": {"agree": 2, "disagree": 0}, "on_each_pair's_order": {"agree": 1, "disagree": 0}, "mean_difference": 0.025, "mean_absolute_difference_as_percent_of_the_mean_size": 4.2, "mean_absolute_difference_in_changes_between_members_as_percent_of_their_mean_size": 7.9}, "rev-vdW-DF2 against r²SCAN+rVV10": {"on_each_member's_sign": {"agree": 2, "disagree": 0}, "on_each_pair's_order": {"agree": 1, "disagree": 0}, "mean_difference": -0.105, "mean_absolute_difference_as_percent_of_the_mean_size": 9.7, "mean_absolute_difference_in_changes_between_members_as_percent_of_their_mean_size": 18.0}, "RPBE against r²SCAN+rVV10": {"on_each_member's_sign": {"agree": 2, "disagree": 0}, "on_each_pair's_order": {"agree": 0, "disagree": 1}, "mean_difference": -0.045, "mean_absolute_difference_as_percent_of_the_mean_size": 79.9, "mean_absolute_difference_in_changes_between_members_as_percent_of_their_mean_size": 148.9}}}, {"quantity": "the saddle's energy from the gas, in eV", "methods_and_checks": ["Plane-wave PAW DFT on slabs in VASP 6.6.1, with no zero-point terms. A learned potential proposed the structures, r²SCAN+rVV10 converged them, and any other method is a single point on those. This sort of step missed our check against measurements. Against 4 measured apparent activation energies, of silanes with silica's OH and of water with Al–CH₃, with zero-point terms added, r²SCAN+rVV10 was off by 0.27 eV on average (31% of their mean size), and too low in 2. On the same structures the error was 0.26 eV (30%) in HSE06-D3(BJ), 0.28 eV (33%) in rev-vdW-DF2, 0.48 eV (56%) in RPBE. Of 5 differences over 0.3 eV between those cases, r²SCAN+rVV10 had the right sign in 3, and was off by 0.45 eV (55%) on average. One reference was measured in supercritical CO₂, and one is our slope through two measured rates. No barrier of a metal precursor, or on a nitride, was checked. As a rough test of energies, one molecule's ligand exchanges in r²SCAN+rVV10 released this share of a whole cycle's measured heat, which includes the film's condensation: 72% for Al₂O₃. These checks, and any counts of repeated searches, are from calculations in our DFT code, another code. On our DFT code's structures for 81 cases, VASP's barriers and energies differed from that code's by a mean 0.016 eV in r²SCAN+rVV10 (1.4% of their mean size), by 0.009 eV or less in HSE06-D3(BJ) and RPBE (under 1%), and by 0.031 eV in rev-vdW-DF2 (3%). In the 38 quickest of 64 cases that were repeated whole, r²SCAN+rVV10's values differed by a median 0.013 eV (1%). But three of those searches ended with another path or site, and had values up to fourfold, or 1.5 eV, apart. RPBE has no dispersion term, so can put a state that dispersion binds, as it does a large adsorbed molecule, far too high. The methods' agreement is therefore also counted without it."], "members": [{"member": "Cl", "note": "Its own record lists a doubt.", "r²SCAN+rVV10": -0.37, "HSE06-D3(BJ)": -0.45, "rev-vdW-DF2": -0.25, "RPBE": 0.65}, {"member": "NMe₂", "r²SCAN+rVV10": -0.16, "HSE06-D3(BJ)": -0.09, "rev-vdW-DF2": -0.03, "RPBE": 1.59}], "agreement": {"margin": 0.03, "all methods but RPBE": {"on_each_member's_sign": {"agree": 1, "disagree": 0, "too_close_to_tell": 1}, "on_each_pair's_order": {"agree": 1, "disagree": 0}}, "all methods": {"on_each_member's_sign": {"agree": 0, "disagree": 2}, "on_each_pair's_order": {"agree": 1, "disagree": 0}}, "HSE06-D3(BJ) against r²SCAN+rVV10": {"on_each_member's_sign": {"agree": 2, "disagree": 0}, "on_each_pair's_order": {"agree": 1, "disagree": 0}, "mean_difference": -0.005, "mean_absolute_difference_as_percent_of_the_mean_size": 28.3, "mean_absolute_difference_in_changes_between_members_as_percent_of_their_mean_size": 71.4}, "rev-vdW-DF2 against r²SCAN+rVV10": {"on_each_member's_sign": {"agree": 1, "disagree": 0, "too_close_to_tell": 1}, "on_each_pair's_order": {"agree": 1, "disagree": 0}, "mean_difference": 0.125, "mean_absolute_difference_as_percent_of_the_mean_size": 47.2, "mean_absolute_difference_in_changes_between_members_as_percent_of_their_mean_size": 4.8}, "RPBE against r²SCAN+rVV10": {"on_each_member's_sign": {"agree": 0, "disagree": 2}, "on_each_pair's_order": {"agree": 1, "disagree": 0}, "mean_difference": 1.39, "mean_absolute_difference_as_percent_of_the_mean_size": 522.6, "mean_absolute_difference_in_changes_between_members_as_percent_of_their_mean_size": 347.6}}}, {"quantity": "the adsorption energy, in eV", "methods_and_checks": ["Plane-wave PAW DFT on slabs in VASP 6.6.1, with no zero-point terms. A learned potential proposed the structures, r²SCAN+rVV10 converged them, and any other method is a single point on those. This sort of step missed our check against measurements. Against 4 measured apparent activation energies, of silanes with silica's OH and of water with Al–CH₃, with zero-point terms added, r²SCAN+rVV10 was off by 0.27 eV on average (31% of their mean size), and too low in 2. On the same structures the error was 0.26 eV (30%) in HSE06-D3(BJ), 0.28 eV (33%) in rev-vdW-DF2, 0.48 eV (56%) in RPBE. Of 5 differences over 0.3 eV between those cases, r²SCAN+rVV10 had the right sign in 3, and was off by 0.45 eV (55%) on average. One reference was measured in supercritical CO₂, and one is our slope through two measured rates. No barrier of a metal precursor, or on a nitride, was checked. As a rough test of energies, one molecule's ligand exchanges in r²SCAN+rVV10 released this share of a whole cycle's measured heat, which includes the film's condensation: 72% for Al₂O₃. These checks, and any counts of repeated searches, are from calculations in our DFT code, another code. On our DFT code's structures for 81 cases, VASP's barriers and energies differed from that code's by a mean 0.016 eV in r²SCAN+rVV10 (1.4% of their mean size), by 0.009 eV or less in HSE06-D3(BJ) and RPBE (under 1%), and by 0.031 eV in rev-vdW-DF2 (3%). In the 38 quickest of 64 cases that were repeated whole, r²SCAN+rVV10's values differed by a median 0.013 eV (1%). But three of those searches ended with another path or site, and had values up to fourfold, or 1.5 eV, apart. RPBE has no dispersion term, so can put a state that dispersion binds, as it does a large adsorbed molecule, far too high. The methods' agreement is therefore also counted without it."], "members": [{"member": "Cl", "note": "Its own record lists a doubt.", "r²SCAN+rVV10": -1.66, "HSE06-D3(BJ)": -1.78, "rev-vdW-DF2": -1.39, "RPBE": -0.05}, {"member": "NMe₂", "r²SCAN+rVV10": -0.77, "HSE06-D3(BJ)": -0.77, "rev-vdW-DF2": -0.65, "RPBE": 0.43}], "agreement": {"margin": 0.03, "all methods but RPBE": {"on_each_member's_sign": {"agree": 2, "disagree": 0}, "on_each_pair's_order": {"agree": 1, "disagree": 0}}, "all methods": {"on_each_member's_sign": {"agree": 1, "disagree": 1}, "on_each_pair's_order": {"agree": 1, "disagree": 0}}, "HSE06-D3(BJ) against r²SCAN+rVV10": {"on_each_member's_sign": {"agree": 2, "disagree": 0}, "on_each_pair's_order": {"agree": 1, "disagree": 0}, "mean_difference": -0.06, "mean_absolute_difference_as_percent_of_the_mean_size": 4.9, "mean_absolute_difference_in_changes_between_members_as_percent_of_their_mean_size": 13.5}, "rev-vdW-DF2 against r²SCAN+rVV10": {"on_each_member's_sign": {"agree": 2, "disagree": 0}, "on_each_pair's_order": {"agree": 1, "disagree": 0}, "mean_difference": 0.195, "mean_absolute_difference_as_percent_of_the_mean_size": 16.0, "mean_absolute_difference_in_changes_between_members_as_percent_of_their_mean_size": 16.9}, "RPBE against r²SCAN+rVV10": {"on_each_member's_sign": {"agree": 1, "disagree": 1}, "on_each_pair's_order": {"agree": 1, "disagree": 0}, "mean_difference": 1.4, "mean_absolute_difference_as_percent_of_the_mean_size": 115.6, "mean_absolute_difference_in_changes_between_members_as_percent_of_their_mean_size": 46.1}}}, {"quantity": "the reaction energy, in eV", "methods_and_checks": ["Plane-wave PAW DFT on slabs in VASP 6.6.1, with no zero-point terms. A learned potential proposed the structures, r²SCAN+rVV10 converged them, and any other method is a single point on those. This sort of step missed our check against measurements. Against 4 measured apparent activation energies, of silanes with silica's OH and of water with Al–CH₃, with zero-point terms added, r²SCAN+rVV10 was off by 0.27 eV on average (31% of their mean size), and too low in 2. On the same structures the error was 0.26 eV (30%) in HSE06-D3(BJ), 0.28 eV (33%) in rev-vdW-DF2, 0.48 eV (56%) in RPBE. Of 5 differences over 0.3 eV between those cases, r²SCAN+rVV10 had the right sign in 3, and was off by 0.45 eV (55%) on average. One reference was measured in supercritical CO₂, and one is our slope through two measured rates. No barrier of a metal precursor, or on a nitride, was checked. As a rough test of energies, one molecule's ligand exchanges in r²SCAN+rVV10 released this share of a whole cycle's measured heat, which includes the film's condensation: 72% for Al₂O₃. These checks, and any counts of repeated searches, are from calculations in our DFT code, another code. On our DFT code's structures for 81 cases, VASP's barriers and energies differed from that code's by a mean 0.016 eV in r²SCAN+rVV10 (1.4% of their mean size), by 0.009 eV or less in HSE06-D3(BJ) and RPBE (under 1%), and by 0.031 eV in rev-vdW-DF2 (3%). In the 38 quickest of 64 cases that were repeated whole, r²SCAN+rVV10's values differed by a median 0.013 eV (1%). But three of those searches ended with another path or site, and had values up to fourfold, or 1.5 eV, apart. RPBE has no dispersion term, so can put a state that dispersion binds, as it does a large adsorbed molecule, far too high. The methods' agreement is therefore also counted without it."], "members": [{"member": "Cl", "note": "Its own record lists a doubt.", "r²SCAN+rVV10": -0.02, "HSE06-D3(BJ)": -0.21, "rev-vdW-DF2": 0.09, "RPBE": 0.84}, {"member": "NMe₂", "r²SCAN+rVV10": -0.51, "HSE06-D3(BJ)": -0.57, "rev-vdW-DF2": -0.39, "RPBE": 0.28}], "agreement": {"margin": 0.03, "all methods but RPBE": {"on_each_member's_sign": {"agree": 1, "disagree": 1}, "on_each_pair's_order": {"agree": 1, "disagree": 0}}, "all methods": {"on_each_member's_sign": {"agree": 0, "disagree": 2}, "on_each_pair's_order": {"agree": 1, "disagree": 0}}, "HSE06-D3(BJ) against r²SCAN+rVV10": {"on_each_member's_sign": {"agree": 1, "disagree": 0, "too_close_to_tell": 1}, "on_each_pair's_order": {"agree": 1, "disagree": 0}, "mean_difference": -0.125, "mean_absolute_difference_as_percent_of_the_mean_size": 47.2, "mean_absolute_difference_in_changes_between_members_as_percent_of_their_mean_size": 26.5}, "rev-vdW-DF2 against r²SCAN+rVV10": {"on_each_member's_sign": {"agree": 1, "disagree": 0, "too_close_to_tell": 1}, "on_each_pair's_order": {"agree": 1, "disagree": 0}, "mean_difference": 0.115, "mean_absolute_difference_as_percent_of_the_mean_size": 43.4, "mean_absolute_difference_in_changes_between_members_as_percent_of_their_mean_size": 2.0}, "RPBE against r²SCAN+rVV10": {"on_each_member's_sign": {"agree": 0, "disagree": 1, "too_close_to_tell": 1}, "on_each_pair's_order": {"agree": 1, "disagree": 0}, "mean_difference": 0.825, "mean_absolute_difference_as_percent_of_the_mean_size": 311.3, "mean_absolute_difference_in_changes_between_members_as_percent_of_their_mean_size": 14.3}}}]}